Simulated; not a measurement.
{"formula": "Tl2UPu2Se6", "space_group": "C2/m", "property": "relaxed structure and formation energy", "method": {"name": "r²SCAN+rVV10", "program": "dft", "known_error": "On compounds of Pa to Cm in our tests, with or without rVV10, it missed over 50 measured formation enthalpies by 0.07 to 0.08 eV per atom and 147 volumes by 2.2% on average."}, "notes": ["A learned potential took the relaxation's first steps, and DFT finished it. No distortion of lower symmetry was looked for, except any that an order of spins or orbitals brings, so the crystal may be unstable against one.", "The hull is built from a list of measured and predicted phases of these elements, in the same method. Most of those were relaxed by a learned potential and then loosely by DFT, which in a few left the potential's cell as it was.", "In our tests the cohesive energies of Th to Cm missed by up to 1 eV per atom.", "Without spin–orbit coupling, which lowers free atoms of Tl, Pb, Bi and Po, the cohesive energy is too high.", "The density takes Pu's mass number as 244.", "A label such as Se1 counts that element's sites, in the structure's order.", "Our list of phases has no other structure of this formula, so none was compared.", "A partly filled 5f shell has several states in r²SCAN, and a calculation can end in one that is up to 0.1 eV per atom above the lowest, with another gap and another ranking of the magnetic orders.", "The moments on uranium and plutonium are the spins alone, without the orbital moment, which opposes the spin and is usually as large or larger. The real moments on uranium and plutonium, and their order, may be quite different, or they may vanish. With five 5f electrons plutonium's real moment is about 1 μB at most, and with six it is zero, so a larger spin here doesn't mean a larger real moment.", "Uranium and plutonium have no stable isotopes, so this crystal is radioactive.", "r²SCAN+rVV10 can choose the wrong magnetic order, or give one to a crystal that really has none."], "caution": "Some of these results are doubtful; see the notes after them.", "structure": {"cell": {"a": 7.317, "b": 12.669, "c": 7.983, "beta": 108.17}, "sites": [["Tl", "4g", 0, 0.1685, 0], ["U", "2c", 0, 0, 0.5], ["Pu", "4h", 0, 0.3325, 0.5], ["Se", "4i", 0.2536, 0, 0.2951], ["Se", "8j", 0.2324, 0.1639, 0.706]], "relaxed_in": "r²SCAN+rVV10", "before_relaxation": {"source": "a calculated one from the Alexandria database", "space_group": "C2/m", "cell": {"a": 7.276, "b": 12.573, "c": 8.136, "beta": 107.62}, "sites": [["Tl", "4g", 0, 0.1686, 0], ["U", "2c", 0, 0, 0.5], ["Pu", "4h", 0, 0.3335, 0.5], ["Se", "4i", 0.2546, 0, 0.2982], ["Se", "8j", 0.2297, 0.1624, 0.7003]]}}, "values": {"formation_energy_eV_per_atom": -1.409, "energy_above_hull_meV_per_atom": 30, "cohesive_energy_eV_per_atom": 4.53, "band_gap_eV": 0.28, "gap_is_direct": false, "least_direct_gap_eV": 0.4, "density_g_per_cm3": 7.6, "volume_Å3_per_atom": 31.96, "magnetic_order": "ferromagnetic", "kind_of_order_is_decided_in_this_method": false, "net_moment_μB_per_formula_unit": 12.0, "dimensions_of_bonding": 3, "is_polar": false, "nearest_neighbours_Å": {"U–Se": 2.83, "Pu–Se": 2.9, "Tl–Se": 3.29}, "neighbours": {"Tl": "6 Se (2 at 3.29, 2 at 3.30 and 2 at 3.31 Å) [TlSe₆ octahedron, angles 77 to 101°]", "U": "6 Se (2 at 2.83 and 4 at 2.86 Å) [USe₆ octahedron, angles 87 to 93°]", "Pu": "6 Se (2 at 2.90, 2 at 2.92 and 2 at 2.93 Å) [PuSe₆ octahedron, angles 84 to 94°]", "Se1": "1 U at 2.83 Å, 2 Pu at 2.93 Å and 2 Tl at 3.29 Å", "Se2": "1 U at 2.86 Å, 2 Pu at 2.90 and 2.92 Å and 2 Tl at 3.30 and 3.31 Å"}, "lowest_mixture_of_other_formulas": [{"formula": "Tl2USe3", "space_group": "Fddd", "share_of_atoms": 0.545, "formation_energy_eV_per_atom": -1.031, "structure_is_from": "Alexandria"}, {"formula": "Pu2Se3", "space_group": "Pnma", "share_of_atoms": 0.455, "formation_energy_eV_per_atom": -1.929, "structure_is_from": "the Materials Project"}], "energy_above_that_mixture_meV_per_atom": 30}, "notes_on_the_results": {"notes": ["Through its 6 Se, Tl shares edges with 3 Tl, 2 U and 4 Pu, and corners with 2 U and 4 Pu. Through its 6 Se, U shares edges with 4 Tl and 6 Pu, and corners with 4 Tl. Through its 6 Se, Pu shares edges with 4 Tl, 3 U and 3 Pu, and corners with 4 Tl.", "The formation energy is relative to hcp Tl, α-U, distorted δ-Pu (not its usual form, antiferromagnetic in r²SCAN+rVV10, unlike the real metal) and trigonal Se.", "The magnetic order is undecided, since the runs disagree on how the lowest states rank.", "The magnetic order is in doubt, since the runs that ranked the orders may have filled the orbitals differently.", "The band gap is indirect, from a point near k = (0.33, 1, −0.05) to the zone-boundary point k = (0, 1, 0.5). Both edges of the gap belong to the majority spin. The least direct gap within one spin lies at a point near k = (0.33, 1, 0). r²SCAN puts the filled 5f levels of uranium and plutonium too high and the empty ones too low, so the real gap may be much wider than r²SCAN's. The calculation leaves out spin–orbit coupling, which may narrow or close its gap. In our tests on 202 insulators with thallium, it took 0.15 eV off the gap in the median, and up to 1.0. Here k is in the reciprocal axes of the conventional cell.", "Its bands and formation energy have no values with spin–orbit coupling, since the further runs for that didn't find the crystal's gap again, even without the coupling. In r²SCAN+rVV10 their gaps are 0.22 eV with it and none without it, on their own k-mesh."]}, "run_times": {"relaxation_and_ground_state": ["The learned potential PET-OMat, first guess at the structure, which DFT may not use (11 atoms): 8 s on 4 vCPUs (AMD EPYC).", "r²SCAN+rVV10 single point (11 atoms, 30 k-points, spin-polarised): 10 min on 4 vCPUs (Intel Xeon).", "r²SCAN+rVV10 single point, 14 runs (spin-polarised): from 55 s (11 atoms, 4×4×4 k-mesh, light settings) to 17 min (22 atoms, 32 k-points, light settings) on 16 vCPUs (Intel Xeon), summing to 90 min.", "r²SCAN+rVV10 single point (22 atoms, 60 k-points, spin-polarised): 37 min on 32 vCPUs (Intel Xeon).", "r²SCAN+rVV10 relaxation, with its SCF unconverged, 7 runs (spin-polarised): from 2.4 min (11 atoms, 144 k-points) to 13 min (22 atoms, 72 k-points) on 16 vCPUs, summing to 38 min.", "r²SCAN+rVV10 relaxation, 4 runs (11 atoms, spin-polarised): from 6.8 min (108 k-points, 2 steps) to 48 min (63 k-points, 15 steps) on 16 vCPUs, summing to 95 min.", "r²SCAN+rVV10 relaxation, 4 runs (spin-polarised): from 11 min (11 atoms, 144 k-points, 2 steps) to 65 min (22 atoms, 60 k-points, 5 steps) on 32 vCPUs, summing to 2.8 h.", "r²SCAN+rVV10 single point, with its SCF unconverged (22 atoms, 32 k-points, spin-polarised, light settings): 2.5 min on 16 vCPUs (Intel Xeon).", "r²SCAN+rVV10 single point with band energies, 7 runs (11 atoms, spin-polarised): from 4.7 min to 11 min (both of those: 108 k-points, bands at 137 k-points) on 16 vCPUs, summing to 48 min.", "r²SCAN+rVV10+SOC single point with band energies, 2 runs (11 atoms, 32 k-points): 6.5 min (bands at 19 k-points) and 8.2 min (with a search for the band edges over many further k-points) on 16 vCPUs.", "Together these used 187 vCPU-hours."]}}